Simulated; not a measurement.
{"formula": "BaPrAgSe2S", "space_group": "Cmcm", "property": "effective masses", "method": {"name": "r²SCAN+rVV10 without spin–orbit coupling or phonons, as the bare bands' conductivity masses, averaged over each edge's carriers at 300 K", "program": "Our DFT code and BoltzTraP2 26.3.1", "known_error": "We have no test with 4f electrons in the core, and in our tests against HSE06 with spin–orbit coupling, r²SCAN's mean masses were 8% off for the electrons of 12 semiconductors and 13% off for the holes of nine, which were mostly too light."}, "notes": ["A carrier's mass is the harmonic mean over directions.", "The distance to the next band is the least at one k-point, among the states within 0.1 eV of the edge.", "Real 4f levels, which are left out, can lie within the gap, and then take the place of a band edge.", "Coordinates of k are in the reciprocal axes of the conventional cell.", "The remaining notes are on the crystal's structure and ground state.", "Pr is calculated as trivalent, with its 4f electrons held in the core, so their moment and levels are left out. Its PAW file is pslibrary's, regenerated with an added f projector that was set by agreement with VASP.", "r²SCAN+rVV10 puts Cu's and Ag's filled d levels too high, so such a compound's gap is typically 0.6 to 1.1 eV too narrow, and can close."], "values": {"electron_mass_mₑ": 0.61, "electron_masses_by_direction_mₑ": {"along a": 0.39, "along b": 0.77, "along c": 0.96}, "electron_density_of_states_mass_mₑ": 0.65, "effective_density_of_conduction_states_at_300_K_per_cm3": 1.3e+19, "conduction_bottom_at": "zone-boundary point k = (0, 1, 0)", "distance_to_the_next_conduction_band_eV": 0.34, "hole_mass_mₑ": 0.75, "hole_masses_by_direction_mₑ": {"along a": 0.5, "along b": 0.81, "along c": 1.4}, "hole_density_of_states_mass_mₑ": 0.84, "effective_density_of_valence_states_at_300_K_per_cm3": 1.9e+19, "valence_top_at": "Γ", "distance_to_the_next_valence_band_eV": 0.0}, "structure": {"cell": {"a": 4.303, "b": 14.037, "c": 10.718}, "sites": [["Ag", "4c", 0, 0.473, 0.25], ["Ba", "4c", 0, 0.7401, 0.25], ["Pr", "4a", 0, 0, 0], ["Se", "8f", 0, 0.3571, 0.057], ["S", "4c", 0, 0.076, 0.25]], "relaxed_in": "r²SCAN+rVV10", "starting_structure": "a calculated one from the Open Quantum Materials Database"}, "ground_state": {"method": "r²SCAN+rVV10", "program": "our DFT code", "energy_above_hull_meV_per_atom": 0, "magnetic_order_without_4f_moments": "none"}, "run_times": {"this_property": ["Our DFT code, r²SCAN+rVV10 single point with band energies, 6 runs (12 atoms, 48 k-points): from 9 s (bands at 42 k-points) to 45 s (bands at 320 k-points) on 16 vCPUs (Intel Xeon), summing to 2.6 min.", "BoltzTraP2, band interpolation and Boltzmann transport (12 atoms, 6 bands, 521 irreducible k-points): 11 s on 4 vCPUs (Intel Xeon).", "Together these used 43 vCPU-minutes."]}}